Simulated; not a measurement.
{"formula": "IrSbS", "space_group": "P2_13", "property": "Raman spectrum", "method": {"name": "harmonic modes at Γ, from force constants, Born charges and Raman tensors by perturbation theory in r²SCAN, with Placzek's formula for a powder's areas at 532 nm and 300 K, off resonance", "program": "The DFT code, with our own scripts for the modes, their symmetries and their areas", "known_error": "In our tests on 40 insulators, half of 110 measured Raman lines were met within 1.4%, and nine in ten within 7%; the line of largest area was the one that is measured strongest in 8 of 10 crystals (whose spectra we took from memory), and no efficiency was set against a measured one."}, "notes": ["Strongest means of largest area. Widths aren't calculated, and a narrow line may stand taller.", "Only a few kinds of bond are examined in naming a mode's motion, so it may also stretch others.", "Polar modes are given at their transverse frequencies, with only the Raman area that is scattered within about 15 cm⁻¹ of those. Their longitudinal and oblique waves scatter at other frequencies, and are left out of the lines, the total and the shares.", "Stability away from Γ wasn't calculated.", "The values leave out spin–orbit coupling.", "The remaining notes are on the crystal's structure and ground state.", "The gap in r²SCAN is typically 20 to 30% too narrow, by our tests.", "With spin–orbit coupling a gap in r²SCAN is usually too narrow, so it needn't be nearer the real one than the gap without."], "caution": "Some of these results are doubtful; see the notes after them.", "values": {"lines_allowed_by_symmetry": 14, "strongest_line_cm-1": 110, "strongest_line_percent_of_area": 36, "strongest_line_efficiency_1e-9_per_cm_per_sr": 3600, "total_efficiency_1e-9_per_cm_per_sr": 9800, "lines": [{"frequency_cm-1": 110, "symmetry": "A", "area_percent_of_strongest": 100, "kinetic_energy_and_motion": "Ir 49%, Sb 46%"}, {"frequency_cm-1": 112, "symmetry": "T", "area_percent_of_strongest": "<1", "kinetic_energy_and_motion": "Ir 67%, Sb 29%"}, {"frequency_cm-1": 118, "symmetry": "E", "area_percent_of_strongest": 5, "kinetic_energy_and_motion": "Ir 69%, Sb 30%"}, {"frequency_cm-1": 154, "symmetry": "T", "area_percent_of_strongest": 10, "kinetic_energy_and_motion": "Ir 92%"}, {"frequency_cm-1": 166, "symmetry": "A", "area_percent_of_strongest": 42, "kinetic_energy_and_motion": "Ir 50%, Sb 49%"}, {"frequency_cm-1": 169, "symmetry": "T", "area_percent_of_strongest": 10, "kinetic_energy_and_motion": "Sb 77%, Ir 21%"}, {"frequency_cm-1": 208, "symmetry": "E", "area_percent_of_strongest": 17, "kinetic_energy_and_motion": "Sb 70%, Ir 28%"}, {"frequency_cm-1": 213, "symmetry": "T", "area_percent_of_strongest": 1, "kinetic_energy_and_motion": "Sb 71%, Ir 27%"}, {"frequency_cm-1": 226, "symmetry": "T", "area_percent_of_strongest": "<1", "kinetic_energy_and_motion": "Sb 71%, Ir 27%"}, {"frequency_cm-1": 293, "symmetry": "E", "area_percent_of_strongest": 28, "kinetic_energy_and_motion": "S 96%; stretches Ir–S"}, {"frequency_cm-1": 303, "symmetry": "T", "area_percent_of_strongest": 19, "kinetic_energy_and_motion": "S 91%; stretches Ir–S"}, {"frequency_cm-1": 317, "symmetry": "T", "area_percent_of_strongest": "<1", "kinetic_energy_and_motion": "S 96%; stretches Ir–S"}, {"frequency_cm-1": 340, "symmetry": "A", "area_percent_of_strongest": 42, "kinetic_energy_and_motion": "S 95%; stretches Sb–S"}, {"frequency_cm-1": 358, "symmetry": "T", "area_percent_of_strongest": "<1", "kinetic_energy_and_motion": "S 92%; stretches Sb–S"}], "optical_modes_by_where_symmetry_allows_them": {"Raman": "3A + 3E", "Raman and infrared": "8T"}, "mean_electronic_permittivity": 14.54}, "structure": {"cell": {"a": 6.073}, "sites": [["Ir", "4a", 0.0119, 0.0119, 0.0119], ["Sb", "4a", 0.3779, 0.3779, 0.3779], ["S", "4a", 0.6164, 0.6164, 0.6164]], "relaxed_in": "r²SCAN", "starting_structure": "a calculated one from the Materials Project"}, "ground_state": {"method": "r²SCAN", "program": "dft", "energy_above_hull_meV_per_atom": 0, "magnetic_order": "none"}, "notes_on_the_results": {"notes": ["In the vibration at 110 cm⁻¹, with the largest move of an atom taken as 0.1 Å, the first-order changes of length include +0.03 Å for Ir–S (2.47 Å long), −0.04 Å for Sb–S (2.51 Å long) and −0.03 Å for Ir–Sb (2.59 Å long).", "With a least direct gap of only 1.86 eV in r²SCAN, the Raman strengths are rough, and in our test a gap of 1.2 eV gave ZnO the wrong strongest line. They grow fast as a gap narrows, so any error in the gap shows in them, and a laser of 2.33 eV that is near the real gap, or above it, gives other strengths, by resonance."]}, "run_times": {"this_property": ["r²SCAN DFPT Γ-point phonons, permittivity and Born charges with their ground state (12 atoms, 5×5×5 k-mesh, further k-points of its own for the field's response): 39 s on 16 vCPUs (AMD EPYC).", "r²SCAN DFPT Raman tensors and χ⁽²⁾ with their ground state (12 atoms, 4×4×4 k-mesh, further k-points of its own for the field's response): 54 s on 16 vCPUs (AMD EPYC).", "Together these used 25 vCPU-minutes."]}}